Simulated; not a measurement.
{"formula": "Au14SnAs", "space_group": "Amm2", "property": "Mössbauer parameters", "of": {"nucleus": "119Sn"}, "method": {"name": "r²SCAN", "program": "dft", "known_error": "In our tests its isomer shifts missed 27 measured ones by 0.12 mm/s on average, and its splittings were typically a quarter off, and too large for tin(II)."}, "notes": ["The parameters are for atoms at rest. Velocities are for the γ ray of 23.87 keV. The splitting has the sign of eQVzz, for the excited level's tabulated quadrupole moment Q of −132 mb (Stone, IAEA, INDC(NDS)-0833, 2021).", "The isomer shift is against CaSnO₃ or SnO₂, from the density at the nucleus by a straight line that is fitted to the measured shifts of 27 sites. How well it ranks similar crystals hasn't been tested.", "Spin–orbit coupling is left out, which can move the gradients at and beside Au and Sn. In our tests it moved some heavy elements' by next to nothing, and Bi's in Bi₂Se₃ by over half."], "values": {"sites": {"Sn": {"isomer_shift_mm_per_s": 2.22, "quadrupole_splitting_mm_per_s": 0.16, "Vzz_1e21_V_per_m2": -1.88, "asymmetry": 0.53, "Vzz_axis": "along c"}}}, "structure": {"cell": {"a": 9.607, "b": 5.889, "c": 10.174}, "sites": [["Au", "2a", 0, 0, 0.0001], ["Au", "2a", 0, 0, 0.5009], ["Au", "4c", 0.2482, 0, 0.1661], ["Au", "4c", 0.2497, 0, 0.6671], ["Au", "4d", 0, 0.2498, 0.7495], ["Au", "4e", 0.5, 0.2523, 0.5808], ["Au", "8f", 0.246, 0.2494, 0.9171], ["Sn", "2b", 0.5, 0, 0.3331], ["As", "2b", 0.5, 0, 0.8245]], "relaxed_in": "r²SCAN", "starting_structure": "a calculated one from the Alexandria database"}, "ground_state": {"method": "r²SCAN", "program": "dft", "energy_above_hull_meV_per_atom": 84, "magnetic_order": "none"}, "notes_on_the_results": {"notes": ["At Sn, a coarser mesh of k-points changes the quadrupole splitting by 0.02 mm/s.", "By Löwdin's projections, Sn's valence shell holds 1.63 s and 2.80 p electrons, of which the p orbital along the axis of Vzz holds 1.00 electrons, and the two across it 0.90 each on average. These counts move charge from anions to cations, so they compare only between sites with like neighbours, and to about 0.03 electron. In our tests an imbalance of under 0.2 electron followed the gradient poorly. In a few test crystals an s electron was worth about +3.6 mm/s of shift, and a p electron −0.4."]}, "run_times": {"this_property": ["r²SCAN single point with electric field gradients, 2 runs (16 atoms): 15 s (375 k-points) and 56 s (640 k-points) on 16 vCPUs.", "r²SCAN single point (16 atoms, 864 k-points): 2.2 min on 16 vCPUs (Intel Xeon).", "Together these used 54 vCPU-minutes."]}}